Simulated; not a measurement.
{"step": "CCH2CH2CH(O)CHC* + O* → CCHCH2CH(O)CHC* + OH*", "face": "W(110)", "about": "Part of a network of reactions for the thermal atomic layer deposition of W on itself. The slab was cut from the crystal at rev-vdW-DF2's lattice (a = 3.172 Å), and is 6.7 Å thick, with its lowest 50% of atoms held. In rev-vdW-DF2's tests of this slab with Cl, CO and an adatom, a finer k-mesh than the energies' moved an energy of adsorption by up to 0.04 eV (2.1%), a wider cell (where the site was the same) by 0.010 eV (0.5%), and more held layers by 0.02 eV (0.8%), where the percentages are of those energies' mean size.", "method": "Plane-wave PAW DFT in our DFT code. rev-vdW-DF2 made the structures and vibrations, from starts that learned potentials proposed, and r²SCAN+rVV10, optB88-vdW and RPBE are single points on those structures. optB88-vdW is close kin to rev-vdW-DF2, so their agreement shows little, and RPBE has no dispersion, so it binds large fragments too weakly. A star marks what is adsorbed. Each fragment is alone in its cell on a clean face, where a film that grows is crowded and rough. Energies are electronic, with no zero-point energy unless they say so. The slab is W64, with its lowest 32 atoms held, in a cell of 1.14 nm² by 25 Å, with a dipole correction. Its k-mesh is 3×3 for structures and 3×3 for energies, which are extrapolated from a Gaussian smearing of 0.2 eV. Each energy had a search for lower electronic states. rev-vdW-DF2's also tested for a magnet, and the other methods have spin only where it found one. Wavenumbers are with the slab held still, so by the reduced mass the stretch of a bond to one of its atoms is too low, by up to about half where that atom is much the lighter. Reactants and products are each at their lowest found, and apart, from runs that aren't among those timed here. Atoms count as bonded within 1.22 times the sum of their covalent radii plus 0.1 Å, and hollows of different stacking aren't told apart.", "search": "The learned potential PET-MAD began 18 scans and 40 guesses with the bonds half made, and refined the lowest, which it also tried at 24 other places. Another learned potential climbed from 32 copies of the lowest tops. DFT tried 1 of the lowest paths, and a lower one may exist. Moves between sites and conformers are taken to be faster than the step. One calculator jumped between all these structures, which is the likely cause of any warning on its trajectory's energy.", "known_errors": ["Against 15 barriers of small molecules on Ru, Rh, Ir and NiAl, derived from measurements (three are those of functionals that match molecular beams, one of them RPBE), the mean absolute error was 0.41 eV (46% of the mean size) in rev-vdW-DF2, 0.50 (55%) in r²SCAN+rVV10, 0.35 (39%) in optB88-vdW and 0.16 (18%) in RPBE. On average rev-vdW-DF2 put the 7 from the gas 0.56 eV (77%) too low, the 5 splittings on the surface 0.29 eV (31%) too low and the 3 recombinations 0.28 eV (22%) too high. In rev-vdW-DF2, 29 differences between them of over 0.2 eV (0.87 on average) were 58% off, and 86% had the right sign. So rev-vdW-DF2 missed our pass mark (0.2 eV and 25%, with differences under 50% off and 85% right in sign). RPBE met it. Trends between faces are barely tested. No measured case had a halogen, a precursor or a large ligand, or was on Mo or a silicide.", "A random 162 steps were searched again on PET-MAD alone, about three times as hard and from another seed. In rev-vdW-DF2 its top was over 0.1 eV lower (about 14% of a typical barrier) in 24, and that much higher in 11. Only 10 of the lower ones were converged saddles that lead to the products, and those were at most 0.5 eV lower.", "As a test of the program alone, VASP made r²SCAN+rVV10 single points on the same structures for 1099 steps of smaller fragments without spin. Its barriers differed from our DFT code's by a mean 0.004 eV (0.6% of their mean size), and by at most 0.03."], "outcome": "The top is a saddle that was converged on DFT's forces, with a negative curvature along its mode. DFT relaxations from its two sides gave the structures before and after it. Those could stop at 0.05 eV/Å, so either may be a shelf and no true minimum.", "top_above_the_reactants_eV": {"rev-vdW-DF2": 1.47, "r²SCAN+rVV10": 1.6, "optB88-vdW": 1.52, "RPBE": 1.52, "range": "0.13 eV, 9% of their mean size (0.13 eV without RPBE)"}, "reaction_energy_eV": {"rev-vdW-DF2": 1.05, "r²SCAN+rVV10": 1.11, "optB88-vdW": 1.05, "RPBE": 1.05, "range": "0.06 eV, 6% of their mean size (0.06 eV without RPBE)", "signs": "agree"}, "rates": {"about": "By transition-state theory, at kT/h over the highest in free energy of the top and the two sides, with no tunnelling, diffusion or count of equivalent paths. Where two fragments meet, a constant is per site, and is to be multiplied by both coverages. The adsorbate's atoms vibrate harmonically on a rigid slab, with imaginary modes and those under 50 cm⁻¹ raised to that, which understates the entropy of what is loosely bound.", "°C": [200, 300, 400], "forward": {"rev-vdW-DF2_zero_point_change_to_the_top_eV": -0.13, "rev-vdW-DF2_prefactor_over_the_top_at_300_°C_per_s": "7.8e+12", "log10_rate_constant_per_s": {"rev-vdW-DF2": [-1.4, 1.1, 2.9], "r²SCAN+rVV10": [-2.8, 0.0, 1.9], "optB88-vdW": [-2.0, 0.7, 2.5], "RPBE": [-2.0, 0.6, 2.5], "range": [1.4, 1.1, 1.0], "range_without_RPBE": [1.4, 1.1, 1.0]}}, "backward": {"rev-vdW-DF2_zero_point_change_to_the_top_eV": -0.11, "rev-vdW-DF2_prefactor_over_the_top_at_300_°C_per_s": "2.7e+12", "log10_rate_constant_per_s": {"rev-vdW-DF2": [9.2, 9.7, 10.1], "r²SCAN+rVV10": [8.5, 9.2, 9.6], "optB88-vdW": [8.6, 9.3, 9.7], "RPBE": [8.6, 9.3, 9.7], "range": [0.7, 0.5, 0.5], "range_without_RPBE": [0.7, 0.5, 0.5]}}}, "in_rev-vdW-DF2": {"apart": {"CCH2CH2CH(O)CHC*": "C to 3 W (×2); C to 1 W (×2); O to 2 W; H to 1 W", "O*": "O to 3 W", "CCHCH2CH(O)CHC*": "C to 3 W (×2); C to 1 W (×2); O to 2 W", "OH*": "O to 3 W"}, "along_the_path": {"before": {"eV_against_the_top_on_the_structures_mesh": -1.15, "parting_C10–H12_Å": 1.1, "forming_H12–O14_Å": 2.45, "bonded": "C to 3 W (×2); C to 1 W; O to 2 W; O to 3 W"}, "top": {"eV_against_the_top_on_the_structures_mesh": 0.0, "parting_C10–H12_Å": 1.58, "forming_H12–O14_Å": 1.22, "bonded": "C to 3 W (×2); C to 1 W (×2); O to 2 W; H to 1 W; O to 3 W"}, "after": {"eV_against_the_top_on_the_structures_mesh": -0.38, "parting_C10–H12_Å": 2.44, "forming_H12–O14_Å": 0.98, "bonded": "C to 3 W (×2); C to 1 W (×2); O to 2 W (×2)"}}, "at_the_top": {"bonds_to_the_slab_Å": {"C1–W(s)": [2.06, 2.18, 2.21], "C2–W(s)": [2.32], "O6–W(s)": [2.08, 2.15], "C10–W(s)": [2.36], "H12–W(s)": [2.04], "C13–W(s)": [2.02, 2.13, 2.42], "O14–W(s)": [2.06, 2.09, 2.46]}, "own_bonds_Å": {"C1–C2": 1.43, "C2–C4": 1.51, "C4–O6": 1.46, "C4–C7": 1.53, "C7–C10": 1.54, "C10–C13": 1.46, "H12–O14": 1.22}, "bader_charge_e": -3.48, "bader_charges_e": {"C1": -0.91, "C2": -0.18, "C4": 0.44, "O6": -1.08, "C7": 0.05, "C10": -0.22, "C13": -0.95, "O14": -1.12}, "work_function_eV": {"clean": 5.02, "with_it": 4.38}, "d_band_centre_of_the_bonded_atoms_when_clean_eV": 0.0, "largest_move_of_a_slab_atom_Å": 0.13, "wavenumbers_cm-1": "1321i 154 160 239 253 281 331 347 349 367 395 410 488 496 515 551 563 664 704 770 788 851 867 898 1002 1057 1103 1141 1171 1202 1213 1267 1289 1311 1333 1410 1486 2858 2889 2917 2958 2996", "structure_Å": "C1 0.00 0.00 1.33; C2 0.74 -0.86 2.21; H3 1.50 -0.44 2.87; C4 0.03 -2.08 2.74; H5 -0.63 -1.77 3.58; O6 -0.91 -2.51 1.70; C7 0.91 -3.21 3.28; H8 0.25 -3.93 3.80; H9 1.53 -2.74 4.07; C10 1.83 -4.02 2.35; H11 2.60 -4.54 2.96; H12 3.03 -3.09 1.91; C13 1.22 -4.93 1.38; O14 4.07 -2.64 1.46; W(s) -1.40 -1.14 0.11; W(s) 1.43 -1.04 0.00; W(s) 0.46 1.54 0.04; W(s) -0.44 -3.72 0.08; W(s) 2.29 -3.62 0.08; W(s) 0.46 -6.27 0.08; W(s) 5.11 -3.71 0.04; W(s) 4.10 -1.08 0.07"}}, "run_times": ["a search for a fragment's poses with the learned potential PET-MAD (77 atoms): 404 s on 16 vCPUs (AMD EPYC).", "a search for a step's saddles with the learned potential PET-MAD (78 atoms): 864 s on 16 vCPUs (AMD EPYC).", "rev-vdW-DF2 search for a saddle and its ends in our DFT code, with the learned potential PET-MAD choosing the steps (78 atoms): 1,741 s on 16 vCPUs (Intel Xeon).", "rev-vdW-DF2 relaxation of a slab in our DFT code (64 atoms): 78 s on 16 vCPUs (Intel Xeon).", "rev-vdW-DF2 single point on a slab in our DFT code, with a search for lower electronic states, 3 runs (64 to 78 atoms): 122 to 1,318 s each on 16 vCPUs (AMD EPYC, Intel Xeon).", "r²SCAN+rVV10 single point on a slab in our DFT code, with a search for lower electronic states, 2 runs (64 to 78 atoms): 151 to 488 s each on 16 vCPUs (AMD EPYC, Intel Xeon).", "optB88-vdW single point on a slab in our DFT code, with a search for lower electronic states, 2 runs (64 to 78 atoms): 45 to 71 s each on 16 vCPUs (AMD EPYC).", "RPBE single point on a slab in our DFT code, with a search for lower electronic states, 2 runs (64 to 78 atoms): 29 to 86 s each on 16 vCPUs (AMD EPYC, Intel Xeon).", "searches for saddles and their ends with a learned potential, and not DFT (78 atoms): 15 s on one shared H100.", "rev-vdW-DF2 force constants of an adsorbate by finite differences in our DFT code, 3 runs (78 atoms): 1,424 to 3,281 s each on 16 vCPUs (Intel Xeon)."]}